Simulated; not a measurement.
{"material": "amorphous SiO₂/largely crystalline HfO₂ with an oxide layer of 75% Al and 25% Te", "family": "dipole layers between amorphous silica and largely crystalline hafnia", "design": {"dopant": "Al", "codopant": "Te", "share": 25}, "added_cations_1e14_per_cm2": {"Al": 5.44, "Te": 1.81}, "method": "Learned potentials made this structure. NEP89 quenched the two films, and PET-MAD relaxed them, and then, with every mass set to 25 u, melted the middle of the stack at 5000 K, held it at 3200 K for 4.5 ps, cooled it to 1400 K in 9 ps and then to 100 K, and relaxed it. r²SCAN at 500 eV (PAW, Γ point, dipole correction) then relaxed it for up to 12 steps, towards 0.12 eV/Å. Atoms tagged 0 stayed where the potentials put them, and those tagged 2 moved as one body. The undoped stacks' and crystalline oxides' values were calculated beforehand in the DFT code, with the same PAW files. A threshold shift is the vacuum step of a blank, which is the same stack with a layer of HfO₂, less this stack's.", "check_against_measurements": "This method missed its check: for six elements, differences between mean shifts were 0.32 V off, where 0.25 was allowed and predicting no change gives 0.44. That supports a large change's direction, and not its size. The other quantities are unchecked. Measured with Al alone, in other stacks: +40 mV for each 10¹⁴/cm² (Suarez-Segovia et al., IEEE Electron Device Letters), and +0.12 V for 0.56 nm of its oxide (Zheng et al., IEEE Transactions on Electron Devices, 2022). No measured shift was compared for Te.", "limits": "There is no silicon channel, gate metal or fixed charge, and the layer was put at the interface by hand. The potentials have no explicit long-range electrostatics. PET-MAD's energies favour large dipoles more than r²SCAN's do, so it probably exaggerates differences between layers. The slab's free faces can set its gap. The melt's height is fixed by an assumed volume for each oxide, which the added thickness mostly repeats.", "note": "This is one small glass. Its step scatters from glass to glass by 0.6 to 1.2 V, depending on the layer, so only the mean of many is a prediction. A state's shares are as the DFT code divides it among the atoms, and another division would give other shares.", "zero_of_the_shifts": "The blank only adds HfO₂ to HfO₂, which should shift nothing, yet its vacuum step lies 0.26 ± 0.05 V from that of the stack with no layer, for an unknown cause. So the zero of these shifts is unsure by about that much, and those from the blank were mostly more negative than the measured ones. This layer's mean shift is negative from the blank and positive from the stack with no layer, so the calculation doesn't show which way it moves a threshold.", "threshold_shift_of_all_cells_V": {"mean": -0.056, "standard_error": 0.079, "cells": 127, "mean_from_the_stack_with_no_layer": 0.21}, "r2SCAN": {"vacuum_step_hafnia_less_silica_eV": -2.33, "slab_gap_eV": 3.515, "highest_filled_state_shares": {"Si": 0.03, "O": 0.96, "Hf": 0.0, "Al": 0.01, "Te": 0.0}, "lowest_empty_state_shares": {"Si": 0.0, "O": 0.42, "Hf": 0.07, "Al": 0.01, "Te": 0.49}, "threshold_shift_V": 1.369, "largest_force_left_eV_per_angstrom": 0.075, "dopants": {"Al": {"effective_coordination_number": 4.17, "oxygen_bond_angstrom": 1.803, "share_of_its_oxygens_on_Si": 0.33, "share_of_its_oxygens_on_Hf": 0.71}, "Te": {"effective_coordination_number": 3.03, "oxygen_bond_angstrom": 1.886, "share_of_its_oxygens_on_Si": 0.14, "share_of_its_oxygens_on_Hf": 0.86}}, "Si_O_Si_bridges": 42, "oxygens_on_one_Si": 12, "O_O_bonds": 0}, "structure_from_the_learned_potentials": {"cell_angstrom": [10.5, 10.5, 29.0], "elements": "Si O Si O O Si Si O Si O O O O Si O Si O O O O Si O Si O O Si Si Si O O O O Si O O Si O O O Si O O O Si O Si O O O O O O O Si Si O O O O O O O Si Si Si O Si O O Si O O Hf Hf Hf Hf Hf O O O Hf Hf O Hf Hf O O O O O O Hf O O O O O O Hf Hf O Hf O O O O O O Hf O O O Hf O Hf O Hf Hf O O O O O Hf O Hf O O O O O Hf Hf O Hf Hf O O O O O O O O O O O Al Te O O O Te O O Al O O Al O Al O O Al Al", "tags": "111100101001000000000101111000010101001010100010101100110001111111110011222122222111221121121212111112121112121222121121221212121221122121112122111111111111111111111", "positions_angstrom": [[6.9, 4.724, 9.19], [3.023, 0.756, 12.184], [2.808, 3.347, 15.419], [10.376, 8.99, 10.244], [0.617, 8.298, 5.821], [5.634, 7.336, 8.501], [4.551, 3.162, 10.784], [6.863, 6.361, 8.951], [10.193, 9.002, 11.861], [8.092, 10.269, 7.897], [0.619, 5.64, 5.956], [4.852, 7.87, 9.769], [3.835, 1.949, 5.33], [0.667, 4.243, 6.786], [4.625, 6.351, 7.675], [8.202, 0.136, 6.302], [4.425, 3.103, 7.572], [7.179, 9.641, 5.491], [0.771, 4.534, 8.385], [8.822, 2.155, 8.531], [4.677, 1.736, 8.41], [5.487, 4.148, 9.826], [8.435, 2.931, 7.164], [2.467, 8.901, 9.852], [6.47, 5.532, 12.51], [2.576, 4.407, 12.699], [1.487, 0.886, 11.777], [1.352, 7.004, 6.417], [7.817, 1.752, 6.18], [5.42, 7.312, 5.329], [9.778, 3.491, 6.464], [8.301, 1.065, 13.064], [3.579, 0.453, 5.973], [8.32, 3.554, 13.012], [2.006, 3.444, 6.354], [3.379, 7.703, 10.439], [9.753, 10.49, 5.822], [1.272, 7.04, 8.05], [3.786, 7.773, 11.999], [5.799, 8.831, 5.895], [5.3, 2.418, 11.99], [2.869, 7.014, 5.868], [2.577, 3.25, 13.839], [7.788, 0.97, 8.945], [6.238, 1.427, 8.734], [0.658, 9.84, 6.318], [7.907, 4.448, 10.458], [2.009, 0.063, 5.764], [0.098, 6.045, 10.317], [0.725, 9.852, 7.927], [8.092, 0.581, 10.464], [3.198, 1.792, 15.874], [3.978, 0.544, 7.551], [3.627, 3.347, 6.176], [0.062, 6.136, 11.931], [1.289, 0.684, 10.159], [5.976, 8.555, 7.488], [4.214, 4.76, 5.577], [7.401, 4.099, 7.687], [1.109, 5.078, 12.556], [0.342, 7.638, 12.461], [3.966, 1.98, 9.814], [7.861, 4.834, 12.056], [1.245, 5.908, 9.206], [7.693, 0.023, 11.952], [3.198, 3.912, 11.3], [1.113, 9.725, 9.486], [9.046, 5.878, 12.365], [4.566, 9.791, 5.412], [4.319, 6.324, 6.072], [6.118, 10.257, 12.002], [2.643, 6.274, 10.013], [6.868, 4.416, 22.139], [9.455, 2.662, 23.238], [4.205, 9.665, 23.23], [2.458, 4.44, 18.33], [9.457, 9.662, 23.235], [8.308, 0.916, 23.663], [5.459, 6.163, 21.655], [2.737, 6.165, 21.85], [1.621, 4.416, 22.142], [5.2, 6.161, 19.537], [6.576, 4.504, 19.982], [2.631, 1.026, 18.314], [9.454, 6.161, 23.237], [5.499, 4.418, 23.614], [9.275, 2.576, 17.681], [1.317, 4.371, 20.043], [0.248, 7.918, 23.604], [0.882, 0.816, 16.656], [5.147, 6.898, 15.127], [1.621, 7.916, 22.134], [1.352, 7.935, 19.993], [8.307, 4.416, 23.666], [1.401, 3.741, 16.149], [0.248, 4.411, 23.612], [1.173, 6.134, 18.141], [9.416, 8.419, 19.67], [2.506, 7.894, 18.374], [7.813, 0.952, 18.156], [3.537, 9.694, 17.996], [6.87, 7.91, 22.136], [1.191, 8.647, 16.978], [2.734, 2.668, 21.854], [6.565, 0.931, 19.951], [3.99, 4.561, 19.721], [9.778, 2.339, 14.889], [0.21, 2.658, 21.656], [5.23, 2.729, 19.572], [7.989, 6.161, 21.844], [6.647, 7.781, 19.983], [5.455, 2.674, 21.654], [6.871, 0.915, 22.136], [2.734, 9.666, 21.842], [10.309, 2.752, 19.589], [5.497, 0.917, 23.603], [7.684, 2.781, 14.954], [5.182, 9.684, 19.538], [8.308, 7.908, 23.663], [3.795, 4.436, 16.102], [7.984, 2.667, 21.849], [3.058, 7.919, 23.661], [9.271, 0.901, 19.69], [4.205, 2.667, 23.24], [4.11, 7.927, 19.744], [1.619, 0.915, 22.136], [8.608, 9.162, 12.182], [3.058, 0.914, 23.661], [4.072, 0.906, 19.787], [0.207, 9.666, 21.65], [5.499, 7.916, 23.607], [4.995, 6.703, 13.188], [7.759, 4.553, 18.052], [3.057, 4.419, 23.671], [4.206, 6.166, 23.24], [10.281, 6.396, 19.529], [5.457, 9.661, 21.647], [5.653, 2.677, 14.911], [1.301, 0.549, 19.817], [9.312, 4.49, 19.486], [0.214, 6.161, 21.657], [7.888, 4.318, 16.088], [0.248, 0.91, 23.61], [7.981, 9.663, 21.854], [0.588, 10.188, 12.514], [4.828, 0.178, 14.191], [3.736, 2.713, 18.184], [0.144, 2.506, 16.463], [10.484, 9.743, 16.093], [6.058, 5.685, 17.699], [7.428, 1.119, 16.111], [3.596, 5.456, 13.358], [5.089, 1.093, 15.757], [0.623, 2.2, 12.207], [9.24, 9.84, 17.486], [9.651, 2.225, 13.082], [1.254, 2.659, 18.25], [3.678, 6.34, 17.794], [10.313, 9.942, 19.929], [6.812, 9.553, 18.221], [7.91, 8.174, 18.764], [8.556, 6.562, 18.272], [6.66, 2.711, 18.143], [4.753, 0.792, 12.477], [4.794, 5.843, 16.433]]}, "structure_after_r2SCAN": {"cell_angstrom": [10.5, 10.5, 29.0], "elements": "Si O Si O O Si Si O Si O O O O Si O Si O O O O Si O Si O O Si Si Si O O O O Si O O Si O O O Si O O O Si O Si O O O O O O O Si Si O O O O O O O Si Si Si O Si O O Si O O Hf Hf Hf Hf Hf O O O Hf Hf O Hf Hf O O O O O O Hf O O O O O O Hf Hf O Hf O O O O O O Hf O O O Hf O Hf O Hf Hf O O O O O Hf O Hf O O O O O Hf Hf O Hf Hf O O O O O O O O O O O Al Te O O O Te O O Al O O Al O Al O O Al Al", "tags": "111100101001000000000101111000010101001010100010101100110001111111110011222122222111221121121212111112121112121222121121221212121221122121112122111111111111111111111", "positions_angstrom": [[6.914, 4.731, 9.176], [2.835, 0.851, 12.231], [2.545, 3.485, 15.319], [10.296, 9.034, 10.233], [0.617, 8.298, 5.821], [5.634, 7.336, 8.501], [4.543, 3.151, 10.761], [6.863, 6.361, 8.951], [10.052, 9.052, 11.836], [8.092, 10.269, 7.897], [0.619, 5.64, 5.956], [4.832, 7.875, 9.77], [3.835, 1.949, 5.33], [0.667, 4.243, 6.786], [4.625, 6.351, 7.675], [8.202, 0.136, 6.302], [4.425, 3.103, 7.572], [7.179, 9.641, 5.491], [0.771, 4.534, 8.385], [8.822, 2.155, 8.531], [4.677, 1.736, 8.41], [5.53, 4.118, 9.845], [8.435, 2.931, 7.164], [2.411, 8.931, 9.839], [6.617, 5.873, 12.405], [2.717, 4.496, 12.607], [1.299, 0.968, 11.799], [1.352, 7.004, 6.417], [7.817, 1.752, 6.18], [5.42, 7.312, 5.329], [9.778, 3.491, 6.464], [8.094, 1.057, 13.059], [3.579, 0.453, 5.973], [8.002, 3.568, 12.911], [2.006, 3.444, 6.354], [3.331, 7.725, 10.388], [9.753, 10.49, 5.822], [1.272, 7.04, 8.05], [3.654, 7.809, 11.969], [5.799, 8.831, 5.895], [5.21, 2.425, 12.027], [2.869, 7.014, 5.868], [2.513, 3.353, 13.733], [7.788, 0.97, 8.945], [6.238, 1.427, 8.734], [0.658, 9.84, 6.318], [7.957, 4.537, 10.423], [2.009, 0.063, 5.764], [0.116, 6.09, 10.324], [0.725, 9.852, 7.927], [8.009, 0.589, 10.48], [2.888, 1.94, 15.858], [3.978, 0.544, 7.551], [3.627, 3.347, 6.176], [0.141, 6.195, 11.935], [1.181, 0.721, 10.18], [5.976, 8.555, 7.488], [4.214, 4.76, 5.577], [7.401, 4.099, 7.687], [1.361, 5.354, 12.546], [0.212, 7.716, 12.464], [3.977, 1.938, 9.824], [7.874, 4.948, 12.0], [1.242, 5.907, 9.194], [7.529, 0.018, 11.935], [3.165, 3.908, 11.184], [1.054, 9.76, 9.494], [9.233, 5.667, 12.468], [4.566, 9.791, 5.412], [4.319, 6.324, 6.072], [5.948, 10.246, 11.996], [2.653, 6.278, 9.972], [6.272, 4.72, 21.938], [8.859, 2.967, 23.037], [3.609, 9.969, 23.03], [1.941, 4.747, 18.119], [8.861, 9.966, 23.034], [7.712, 1.22, 23.462], [4.863, 6.468, 21.454], [2.141, 6.469, 21.649], [1.025, 4.72, 21.941], [4.633, 6.461, 19.345], [6.009, 4.793, 19.797], [2.127, 1.315, 18.101], [8.858, 6.466, 23.036], [4.903, 4.723, 23.413], [8.822, 2.76, 17.516], [0.758, 4.665, 19.839], [-0.348, 8.222, 23.403], [0.505, 1.049, 16.482], [4.878, 7.168, 14.997], [1.025, 8.22, 21.933], [0.782, 8.247, 19.758], [7.711, 4.72, 23.465], [1.086, 3.916, 15.921], [-0.348, 4.715, 23.411], [0.639, 6.411, 17.942], [8.819, 8.645, 19.606], [1.964, 8.173, 18.151], [7.338, 1.241, 18.064], [3.017, 9.971, 17.806], [6.274, 8.215, 21.935], [0.698, 8.87, 16.682], [2.138, 2.972, 21.653], [5.992, 1.224, 19.761], [3.422, 4.892, 19.54], [9.401, 2.507, 14.827], [-0.386, 2.962, 21.455], [4.703, 3.026, 19.381], [7.393, 6.466, 21.643], [6.056, 8.066, 19.797], [4.859, 2.978, 21.454], [6.275, 1.22, 21.935], [2.138, 9.97, 21.642], [9.79, 3.026, 19.395], [4.901, 1.221, 23.402], [7.315, 2.97, 14.821], [4.63, 9.965, 19.326], [7.712, 8.213, 23.462], [3.452, 4.651, 15.986], [7.388, 2.971, 21.648], [2.462, 8.223, 23.46], [8.682, 1.234, 19.656], [3.609, 2.971, 23.039], [3.535, 8.216, 19.549], [1.023, 1.219, 21.935], [8.456, 9.159, 12.153], [2.462, 1.218, 23.461], [3.536, 1.179, 19.595], [-0.389, 9.971, 21.449], [4.903, 8.22, 23.406], [5.022, 6.896, 13.073], [7.228, 4.855, 17.858], [2.461, 4.723, 23.47], [3.61, 6.47, 23.039], [9.737, 6.673, 19.337], [4.861, 9.965, 21.446], [5.291, 2.815, 14.898], [0.714, 0.882, 19.593], [8.763, 4.76, 19.274], [-0.382, 6.465, 21.456], [7.461, 4.546, 15.919], [-0.348, 1.215, 23.409], [7.385, 9.967, 21.653], [0.399, 10.257, 12.521], [4.645, 0.251, 14.191], [3.192, 3.024, 18.063], [-0.223, 2.753, 16.352], [9.958, 10.056, 16.019], [5.557, 5.992, 17.543], [7.064, 1.26, 15.99], [3.948, 5.351, 13.179], [4.814, 1.209, 15.73], [0.38, 2.258, 12.215], [9.015, 10.22, 17.645], [9.371, 2.278, 13.035], [0.732, 2.974, 18.032], [3.161, 6.643, 17.553], [9.724, 10.225, 19.67], [6.362, 9.828, 18.063], [7.361, 8.418, 18.642], [8.035, 6.857, 18.076], [6.167, 2.992, 17.968], [4.579, 0.816, 12.464], [4.339, 6.125, 16.244]]}, "run_times": ["melt and quench of 2 cells with the learned potential PET-MAD, 64 runs (165 atoms): 1,908 to 4,987 s each on 4 vCPUs (AMD EPYC, Intel Xeon).", "r²SCAN relaxation, 128 runs (165 atoms): 108 to 736 s each on 16 vCPUs (AMD EPYC, Intel Xeon).", "HSE06 single point, 4 runs (165 atoms): 373 to 729 s each on 16 vCPUs (AMD EPYC, Intel Xeon)."]}